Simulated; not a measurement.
{"formula": "Sc3InB", "space_group": "Pm-3m", "property": "plasma frequency and Fermi velocity", "method": {"name": "r²SCAN", "program": "The DFT code and BoltzTraP2 26.3.1", "known_error": "In our tests on 28 metals, its plasma frequencies missed the measured ones by 13% in the median and were mostly too high, most of all in the magnets Fe and FeSn, at 1.7 and 2.6 times the measured."}, "notes": ["BoltzTraP2 interpolated the bands from 204 irreducible k-points. The sums over the Fermi surface are at 300 K, without spin–orbit coupling. The plasma frequency is Drude's, unscreened. All electrons are taken to have one mean free path λ, which isn't calculated. Correlations that make electrons heavier are left out."], "values": {"plasma_frequency_eV": 2.81, "rms_fermi_velocity_1e5_m_per_s": 2.7, "resistivity_times_mean_free_path_1e-16_ohm_m2": 18.7}, "structure": {"cell": {"a": 4.681}, "sites": [["Sc", "3c", 0, 0.5, 0.5], ["In", "1a", 0, 0, 0], ["B", "1b", 0.5, 0.5, 0.5]], "relaxed_in": "r²SCAN", "starting_structure": "a calculated one from the Materials Project"}, "ground_state": {"method": "r²SCAN", "program": "dft", "energy_above_hull_meV_per_atom": 83, "magnetic_order": "none"}, "notes_on_the_results": {"notes": ["On their own k-mesh, these sums have 0.85 states per eV and atom at the Fermi level."]}, "run_times": {"this_property": ["r²SCAN single point with band energies, 5 runs (5 atoms, 500 k-points): from 5 s (bands at 40 k-points) to 13 s (bands at 320 k-points) on 4 vCPUs, summing to 45 s.", "BoltzTraP2, band interpolation and Boltzmann transport, 3 runs (5 atoms, 7 bands): from 3 s (40 irreducible k-points) to 4 s (204 irreducible k-points) on 4 vCPUs (AMD EPYC), summing to 11 s.", "Together these used 3.7 vCPU-minutes."]}}